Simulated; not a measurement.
{"material": "amorphous AlScO₃ on GaN", "family": "amorphous insulators on GaN and silicon carbide", "design": {"channel": "GaN", "host": "Sc", "guest": "Al", "share": 0.5, "nitrogen": 0}, "what": "one periodic stack of amorphous AlScO₃ and GaN(0001), with two interfaces", "formula": "Al24Ga120Sc24H18N120O81", "method": "Quenched from the melt with the learned potential PET-MAD, and partly relaxed in r²SCAN with the channel's inner planes held. The barriers use this stack's line-up, HSE06 edges for the channel, and dielectric-dependent PBE0 edges for the vibrating glass. The channel is two mirrored halves, whose backs are capped with hydrogen and face each other across a gap.", "check_against_measurements": {"summary": "Barriers for holes were compared with 18 photoemission values from three groups, mostly of simple oxides on GaN. A change of insulator within one group's values was 0.63 eV off, against 1.03 eV for predicting no change, but among the metal oxides alone it was hardly better than predicting no change. Barriers for electrons failed the same check (1.6 eV off, no better than no change), and oxynitrides, the interface's own dipole and the other properties are unchecked.", "properties": {"barrier for holes": {"bar": "missed, with an error in a change of 0.63 eV, where 0.5 was allowed and predicting no change gives 1.03", "least_change_taken_as_resolved": "0.65 eV"}}, "failed": {"barrier for electrons": "an error in a change of 1.63 eV, against a bar of 0.50 and 1.60 for predicting no change"}}, "known_limit": "Against 12 measured cases on GaN and SiC, ten of this method's conduction edges were within about 0.8 eV, as often high as low. MgO's was about 3 eV too low, and that of an oxide of Al and Ti 1.5 eV too high. So a change in the barrier for electrons between insulators was no better than predicting none.", "caveats": ["By our own rule, a cell is partly crystallised if its cations' strongest Bragg peak is over half a perfect crystal's. Glassy ones have 0.15 to 0.4 of it, and some lie between.", "The hybrid's gaps of these glasses can miss those of real films by about 2 eV either way. Silica's is 9.9 eV against a measured 8.9 (Afanas'ev and Stesmans, 2000), and MgO's barriers on GaN are 2.3 eV for holes and 0.1 for electrons, against a measured 1.2 and 2.8 (Supardan and colleagues, 2019)."], "against_photoemission": "This very pair wasn't compared. In the check's Al₂O₃ on GaN, the insulator's conduction edge over the channel's valence edge is 0.13 eV above the median of 3 series of measurements (whose values span 0.8 eV), and the barrier for holes is within 0.1 eV of the median of 2 series of measurements (whose values span 0.8 eV). In the check's Al₀.₆₄Ti₀.₃₆O₁.₆₈ on GaN, the insulator's conduction edge over the channel's valence edge is 1.55 eV above one group's measured value, and the barrier for holes is 0.66 eV above one group's measured value. This design may miss by another amount.", "quench_ps": 13.8, "partly_crystallised": false, "strongest_bragg_peak_of_the_cations": 0.267, "barriers_ev": {"electrons": 2.292, "holes": 1.087}, "r2scan_gap_at_one_k_point_ev": 2.359, "largest_force_left_ev_angstrom": 0.052, "structure_from_learned_potential": {"lattice_angstrom": [[9.567, 5.524, 0.0], [-9.567, 5.524, 0.0], [0.0, 0.0, 45.764]], "sites_fractional": [["Ga", 0.9967, 0.5015, 0.6048], ["Ga", 0.1656, 0.8396, 0.6133], ["Ga", 0.9933, 0.0016, 0.613], ["Ga", 0.1658, 0.3369, 0.6122], ["Ga", 0.33, 0.6682, 0.6143], ["Ga", 0.3277, 0.165, 0.6132], ["Ga", 0.4978, 0.5025, 0.6138], ["Ga", 0.6624, 0.8327, 0.6145], ["Ga", 0.4971, 0.0053, 0.6127], ["Ga", 0.6662, 0.3357, 0.6123], ["Ga", 0.8251, 0.6683, 0.6122], ["Ga", 0.8254, 0.1641, 0.6146], ["N", 0.1641, 0.6706, 0.599], ["N", 0.3292, 0.0008, 0.5979], ["N", 0.1616, 0.1674, 0.5987], ["N", 0.3317, 0.5037, 0.5988], ["N", 0.4963, 0.8355, 0.6004], ["N", 0.4969, 0.3338, 0.6002], ["N", 0.6617, 0.668, 0.5982], ["N", 0.8274, 0.0005, 0.5991], ["N", 0.6657, 0.1697, 0.5983], ["N", 0.8316, 0.5052, 0.5977], ["N", 0.9956, 0.834, 0.5997], ["N", 0.9941, 0.3319, 0.5996], ["Ga", 0.1689, 0.6694, 0.5556], ["Ga", 0.3332, 0.0005, 0.556], ["Ga", 0.1662, 0.1662, 0.5564], ["Ga", 0.3338, 0.5008, 0.5565], ["Ga", 0.5002, 0.8338, 0.5571], ["Ga", 0.4991, 0.3333, 0.5569], ["Ga", 0.6655, 0.6671, 0.5562], ["Ga", 0.8322, 0.9996, 0.5567], ["Ga", 0.6668, 0.1667, 0.5563], ["Ga", 0.8313, 0.5007, 0.5549], ["Ga", 0.9997, 0.8336, 0.5566], ["Ga", 0.999, 0.3306, 0.5558], ["N", 0.0, 0.5, 0.5424], ["N", 0.1667, 0.8333, 0.5424], ["N", 0.0, 0.0, 0.5424], ["N", 0.1667, 0.3333, 0.5424], ["N", 0.3333, 0.6667, 0.5424], ["N", 0.3333, 0.1667, 0.5424], ["N", 0.5, 0.5, 0.5424], ["N", 0.6667, 0.8333, 0.5424], ["N", 0.5, 0.0, 0.5424], ["N", 0.6667, 0.3333, 0.5424], ["N", 0.8333, 0.6667, 0.5424], ["N", 0.8333, 0.1667, 0.5424], ["Ga", 0.0, 0.5, 0.4996], ["Ga", 0.1667, 0.8333, 0.4996], ["Ga", 0.0, 0.0, 0.4996], ["Ga", 0.1667, 0.3333, 0.4996], ["Ga", 0.3333, 0.6667, 0.4996], ["Ga", 0.3333, 0.1667, 0.4996], ["Ga", 0.5, 0.5, 0.4996], ["Ga", 0.6667, 0.8333, 0.4996], ["Ga", 0.5, 0.0, 0.4996], ["Ga", 0.6667, 0.3333, 0.4996], ["Ga", 0.8333, 0.6667, 0.4996], ["Ga", 0.8333, 0.1667, 0.4996], ["N", 0.1667, 0.6667, 0.4856], ["N", 0.3333, 1.0, 0.4856], ["N", 0.1667, 0.1667, 0.4856], ["N", 0.3333, 0.5, 0.4856], ["N", 0.5, 0.8333, 0.4856], ["N", 0.5, 0.3333, 0.4856], ["N", 0.6667, 0.6667, 0.4856], ["N", 0.8333, 1.0, 0.4856], ["N", 0.6667, 0.1667, 0.4856], ["N", 0.8333, 0.5, 0.4856], ["N", 0.0, 0.8333, 0.4856], ["N", 1.0, 0.3333, 0.4856], ["Ga", 0.1667, 0.6667, 0.4428], ["Ga", 0.3333, 1.0, 0.4428], ["Ga", 0.1667, 0.1667, 0.4428], ["Ga", 0.3333, 0.5, 0.4428], ["Ga", 0.5, 0.8333, 0.4428], ["Ga", 0.5, 0.3333, 0.4428], ["Ga", 0.6667, 0.6667, 0.4428], ["Ga", 0.8333, 1.0, 0.4428], ["Ga", 0.6667, 0.1667, 0.4428], ["Ga", 0.8333, 0.5, 0.4428], ["Ga", 0.0, 0.8333, 0.4428], ["Ga", 1.0, 0.3333, 0.4428], ["N", 0.0, 0.5, 0.4289], ["N", 0.1667, 0.8333, 0.4289], ["N", 0.0, 0.0, 0.4289], ["N", 0.1667, 0.3333, 0.4289], ["N", 0.3333, 0.6667, 0.4289], ["N", 0.3333, 0.1667, 0.4289], ["N", 0.5, 0.5, 0.4289], ["N", 0.6667, 0.8333, 0.4289], ["N", 0.5, 0.0, 0.4289], ["N", 0.6667, 0.3333, 0.4289], ["N", 0.8333, 0.6667, 0.4289], ["N", 0.8333, 0.1667, 0.4289], ["Ga", 0.0, 0.5, 0.3861], ["Ga", 0.1667, 0.8333, 0.3861], ["Ga", 0.0, 0.0, 0.3861], ["Ga", 0.1667, 0.3333, 0.3861], ["Ga", 0.3333, 0.6667, 0.3861], ["Ga", 0.3333, 0.1667, 0.3861], ["Ga", 0.5, 0.5, 0.3861], ["Ga", 0.6667, 0.8333, 0.3861], ["Ga", 0.5, 0.0, 0.3861], ["Ga", 0.6667, 0.3333, 0.3861], ["Ga", 0.8333, 0.6667, 0.3861], ["Ga", 0.8333, 0.1667, 0.3861], ["N", 0.1667, 0.6667, 0.3721], ["N", 0.3333, 1.0, 0.3721], ["N", 0.1667, 0.1667, 0.3721], ["N", 0.3333, 0.5, 0.3721], ["N", 0.5, 0.8333, 0.3721], ["N", 0.5, 0.3333, 0.3721], ["N", 0.6667, 0.6667, 0.3721], ["N", 0.8333, 1.0, 0.3721], ["N", 0.6667, 0.1667, 0.3721], ["N", 0.8333, 0.5, 0.3721], ["N", 0.0, 0.8333, 0.3721], ["N", 1.0, 0.3333, 0.3721], ["H", 0.3333, 1.0, 0.3498], ["H", 0.1667, 0.1667, 0.3498], ["H", 0.3333, 0.5, 0.3498], ["H", 0.5, 0.8333, 0.3498], ["H", 0.6667, 0.6667, 0.3498], ["H", 0.6667, 0.1667, 0.3498], ["H", 0.8333, 0.5, 0.3498], ["H", 0.0, 0.8333, 0.3498], ["H", 1.0, 0.3333, 0.3498], ["Ga", 0.0015, 0.4995, 0.0012], ["Ga", 0.1744, 0.8348, 0.0034], ["Ga", 0.0041, 0.9989, 0.0019], ["Ga", 0.1685, 0.3299, 0.0007], ["Ga", 0.3312, 0.6609, 0.9983], ["Ga", 0.3372, 0.1665, 0.9999], ["Ga", 0.5093, 0.4998, 0.9988], ["Ga", 0.6715, 0.8344, 0.9983], ["Ga", 0.5028, 0.9994, 0.9993], ["Ga", 0.6677, 0.3297, 0.0021], ["Ga", 0.8426, 0.6699, 0.9993], ["Ga", 0.8337, 0.1664, 0.0016], ["N", 0.1697, 0.6623, 0.0152], ["N", 0.3404, 0.0024, 0.0148], ["N", 0.1703, 0.1666, 0.0146], ["N", 0.3384, 0.4977, 0.0123], ["N", 0.5002, 0.8281, 0.0124], ["N", 0.5029, 0.3338, 0.0147], ["N", 0.6745, 0.6699, 0.0129], ["N", 0.8339, 0.9993, 0.0144], ["N", 0.6674, 0.163, 0.0149], ["N", 0.8352, 0.5009, 0.0143], ["N", 0.0055, 0.8341, 0.0152], ["N", 0.0022, 0.3331, 0.0144], ["Ga", 0.1675, 0.6656, 0.0573], ["Ga", 0.3351, 0.0012, 0.057], ["Ga", 0.1676, 0.1668, 0.0569], ["Ga", 0.3345, 0.5001, 0.056], ["Ga", 0.5, 0.8324, 0.0557], ["Ga", 0.5, 0.3337, 0.0568], ["Ga", 0.6679, 0.6674, 0.056], ["Ga", 0.8327, 0.9993, 0.0568], ["Ga", 0.6663, 0.1657, 0.0572], ["Ga", 0.8337, 0.5008, 0.0568], ["Ga", 0.0002, 0.8331, 0.0573], ["Ga", 0.0004, 0.3334, 0.057], ["N", 0.0, 0.5, 0.0707], ["N", 0.1667, 0.8333, 0.0707], ["N", 0.0, 0.0, 0.0707], ["N", 0.1667, 0.3333, 0.0707], ["N", 0.3333, 0.6667, 0.0707], ["N", 0.3333, 0.1667, 0.0707], ["N", 0.5, 0.5, 0.0707], ["N", 0.6667, 0.8333, 0.0707], ["N", 0.5, 0.0, 0.0707], ["N", 0.6667, 0.3333, 0.0707], ["N", 0.8333, 0.6667, 0.0707], ["N", 0.8333, 0.1667, 0.0707], ["Ga", 0.0, 0.5, 0.1135], ["Ga", 0.1667, 0.8333, 0.1135], ["Ga", 0.0, 0.0, 0.1135], ["Ga", 0.1667, 0.3333, 0.1135], ["Ga", 0.3333, 0.6667, 0.1135], ["Ga", 0.3333, 0.1667, 0.1135], ["Ga", 0.5, 0.5, 0.1135], ["Ga", 0.6667, 0.8333, 0.1135], ["Ga", 0.5, 0.0, 0.1135], ["Ga", 0.6667, 0.3333, 0.1135], ["Ga", 0.8333, 0.6667, 0.1135], ["Ga", 0.8333, 0.1667, 0.1135], ["N", 0.1667, 0.6667, 0.1275], ["N", 0.3333, 1.0, 0.1275], ["N", 0.1667, 0.1667, 0.1275], ["N", 0.3333, 0.5, 0.1275], ["N", 0.5, 0.8333, 0.1275], ["N", 0.5, 0.3333, 0.1275], ["N", 0.6667, 0.6667, 0.1275], ["N", 0.8333, 1.0, 0.1275], ["N", 0.6667, 0.1667, 0.1275], ["N", 0.8333, 0.5, 0.1275], ["N", 0.0, 0.8333, 0.1275], ["N", 1.0, 0.3333, 0.1275], ["Ga", 0.1667, 0.6667, 0.1703], ["Ga", 0.3333, 1.0, 0.1703], ["Ga", 0.1667, 0.1667, 0.1703], ["Ga", 0.3333, 0.5, 0.1703], ["Ga", 0.5, 0.8333, 0.1703], ["Ga", 0.5, 0.3333, 0.1703], ["Ga", 0.6667, 0.6667, 0.1703], ["Ga", 0.8333, 1.0, 0.1703], ["Ga", 0.6667, 0.1667, 0.1703], ["Ga", 0.8333, 0.5, 0.1703], ["Ga", 0.0, 0.8333, 0.1703], ["Ga", 1.0, 0.3333, 0.1703], ["N", 0.0, 0.5, 0.1842], ["N", 0.1667, 0.8333, 0.1842], ["N", 0.0, 0.0, 0.1842], ["N", 0.1667, 0.3333, 0.1842], ["N", 0.3333, 0.6667, 0.1842], ["N", 0.3333, 0.1667, 0.1842], ["N", 0.5, 0.5, 0.1842], ["N", 0.6667, 0.8333, 0.1842], ["N", 0.5, 0.0, 0.1842], ["N", 0.6667, 0.3333, 0.1842], ["N", 0.8333, 0.6667, 0.1842], ["N", 0.8333, 0.1667, 0.1842], ["Ga", 0.0, 0.5, 0.227], ["Ga", 0.1667, 0.8333, 0.227], ["Ga", 0.0, 0.0, 0.227], ["Ga", 0.1667, 0.3333, 0.227], ["Ga", 0.3333, 0.6667, 0.227], ["Ga", 0.3333, 0.1667, 0.227], ["Ga", 0.5, 0.5, 0.227], ["Ga", 0.6667, 0.8333, 0.227], ["Ga", 0.5, 0.0, 0.227], ["Ga", 0.6667, 0.3333, 0.227], ["Ga", 0.8333, 0.6667, 0.227], ["Ga", 0.8333, 0.1667, 0.227], ["N", 0.1667, 0.6667, 0.241], ["N", 0.3333, 1.0, 0.241], ["N", 0.1667, 0.1667, 0.241], ["N", 0.3333, 0.5, 0.241], ["N", 0.5, 0.8333, 0.241], ["N", 0.5, 0.3333, 0.241], ["N", 0.6667, 0.6667, 0.241], ["N", 0.8333, 1.0, 0.241], ["N", 0.6667, 0.1667, 0.241], ["N", 0.8333, 0.5, 0.241], ["N", 0.0, 0.8333, 0.241], ["N", 1.0, 0.3333, 0.241], ["H", 0.3333, 1.0, 0.2633], ["H", 0.1667, 0.1667, 0.2633], ["H", 0.3333, 0.5, 0.2633], ["H", 0.5, 0.8333, 0.2633], ["H", 0.6667, 0.6667, 0.2633], ["H", 0.6667, 0.1667, 0.2633], ["H", 0.8333, 0.5, 0.2633], ["H", 0.0, 0.8333, 0.2633], ["H", 1.0, 0.3333, 0.2633], ["Sc", 0.9212, 0.5074, 0.844], ["O", 0.3587, 0.525, 0.7543], ["O", 0.149, 0.1492, 0.7578], ["Al", 0.0426, 0.0607, 0.8936], ["O", 0.1768, 0.5288, 0.7049], ["O", 0.6434, 0.7304, 0.7563], ["O", 0.3144, 0.9895, 0.9117], ["O", 0.4939, 0.05, 0.6508], ["O", 0.0129, 0.8897, 0.9022], ["Sc", 0.6592, 0.1868, 0.6778], ["O", 0.4765, 0.3186, 0.9123], ["O", 0.813, 0.2114, 0.7506], ["Sc", 0.9395, 0.1541, 0.7676], ["Sc", 0.4284, 0.4692, 0.8255], ["Sc", 0.9802, 0.356, 0.7194], ["Al", 0.7883, 0.0166, 0.8275], ["O", 0.7255, 0.1815, 0.9067], ["O", 0.8015, 0.6546, 0.653], ["O", 0.8651, 0.5112, 0.8034], ["Al", 0.2088, 0.9252, 0.8179], ["Al", 0.8019, 0.784, 0.7382], ["Sc", 0.4876, 0.3507, 0.7136], ["Sc", 0.1543, 0.1774, 0.6742], ["O", 0.7577, 0.4671, 0.9182], ["O", 0.3827, 0.9242, 0.8215], ["O", 0.6855, 0.8395, 0.9567], ["Sc", 0.1944, 0.7052, 0.6828], ["O", 0.0625, 0.4094, 0.9117], ["O", 0.1756, 0.8558, 0.6539], ["O", 0.5512, 0.515, 0.9592], ["O", 0.4831, 0.4464, 0.8651], ["O", 0.9437, 0.14, 0.8101], ["O", 0.9836, 0.642, 0.6852], ["Al", 0.7529, 0.2293, 0.8694], ["O", 0.6908, 0.6847, 0.9088], ["O", 0.1733, 0.3412, 0.6519], ["O", 0.6503, 0.9561, 0.7991], ["Sc", 0.5258, 0.6649, 0.9295], ["O", 0.4077, 0.772, 0.7387], ["Al", 0.6527, 0.6664, 0.675], ["O", 0.0982, 0.3504, 0.7545], ["O", 0.0083, 0.0435, 0.8568], ["O", 0.9799, 0.9954, 0.6535], ["O", 0.1879, 0.8139, 0.9644], ["O", 0.3052, 0.329, 0.6998], ["O", 0.2629, 0.3486, 0.8012], ["O", 0.4932, 0.0697, 0.7502], ["Al", 0.6862, 0.4179, 0.7943], ["O", 0.6017, 0.5117, 0.8048], ["Sc", 0.6799, 0.5009, 0.8811], ["Al", 0.3513, 0.0343, 0.6731], ["O", 0.5135, 0.6297, 0.7014], ["Al", 0.158, 0.8647, 0.8935], ["O", 0.4841, 0.1854, 0.6956], ["Sc", 0.6656, 0.0045, 0.9318], ["O", 0.1366, 0.3163, 0.9596], ["O", 0.2014, 0.8956, 0.7754], ["O", 0.5051, 0.5262, 0.6533], ["Sc", 0.6302, 0.7552, 0.7999], ["O", 0.9101, 0.0608, 0.9149], ["O", 0.9867, 0.1524, 0.7057], ["O", 0.7157, 0.3605, 0.8586], ["Sc", 0.3118, 0.0975, 0.7691], ["Sc", 0.2061, 0.5786, 0.7525], ["O", 0.2934, 0.1376, 0.6527], ["O", 0.8196, 0.3774, 0.7018], ["Al", 0.2032, 0.4706, 0.9367], ["O", 0.7725, 0.849, 0.831], ["O", 0.6706, 0.8215, 0.6545], ["Sc", 0.8521, 0.8289, 0.9337], ["Al", 0.6014, 0.4043, 0.9409], ["Sc", 0.0213, 0.6931, 0.7785], ["Al", 0.6582, 0.2088, 0.76], ["Sc", 0.7873, 0.9911, 0.6814], ["O", 0.8967, 0.7033, 0.9589], ["O", 0.3135, 0.6345, 0.9567], ["O", 0.9297, 0.3281, 0.8592], ["O", 0.9964, 0.5106, 0.9603], ["O", 0.6169, 0.2157, 0.7986], ["O", 0.3431, 0.4895, 0.9142], ["Sc", 0.9901, 0.8331, 0.6758], ["Al", 0.3389, 0.1505, 0.9246], ["O", 0.1789, 0.646, 0.7915], ["O", 0.6712, 0.3197, 0.9623], ["O", 0.1304, 0.7168, 0.9134], ["O", 0.1182, 0.9943, 0.7025], ["O", 0.2084, 0.3449, 0.8622], ["Sc", 0.8371, 0.3504, 0.934], ["Al", 0.4705, 0.9416, 0.7236], ["O", 0.4477, 0.6598, 0.8207], ["O", 0.7993, 0.142, 0.6546], ["O", 0.2151, 0.1818, 0.9046], ["O", 0.3517, 0.1785, 0.9612], ["Al", 0.1, 0.4175, 0.8733], ["O", 0.6957, 0.5194, 0.7024], ["Sc", 0.1367, 0.1894, 0.8272], ["O", 0.9982, 0.536, 0.7439], ["Al", 0.4888, 0.6708, 0.7364], ["O", 0.1455, 0.5758, 0.854], ["O", 0.2967, 0.6519, 0.6537], ["O", 0.5113, 0.9855, 0.959], ["Al", 0.2661, 0.341, 0.7616], ["O", 0.6928, 0.3857, 0.7551], ["O", 0.4081, 0.3019, 0.7535], ["Al", 0.0459, 0.0549, 0.728], ["Sc", 0.2943, 0.7046, 0.8264], ["Sc", 0.326, 0.5018, 0.678], ["O", 0.8623, 0.6346, 0.8628], ["O", 0.8744, 0.6806, 0.7476], ["Al", 0.3431, 0.3613, 0.8907], ["O", 0.5049, 0.8317, 0.9141], ["O", 0.2564, 0.1034, 0.8128], ["O", 0.804, 0.8081, 0.6994], ["O", 0.6344, 0.0133, 0.703], ["Al", 0.8073, 0.5089, 0.6748], ["Al", 0.9862, 0.1539, 0.9479], ["Al", 0.8286, 0.5121, 0.731], ["O", 0.8416, 0.1732, 0.96], ["Al", 0.5636, 0.0442, 0.8152], ["O", 0.0148, 0.8064, 0.8122], ["Al", 0.0385, 0.679, 0.9468], ["Sc", 0.9383, 0.8279, 0.8488], ["O", 0.1612, 0.879, 0.8561], ["Sc", 0.3437, 0.8396, 0.935], ["O", 0.7212, 0.3649, 0.6506], ["O", 0.6856, 0.0811, 0.846], ["O", 0.3289, 0.8993, 0.699], ["O", 0.9929, 0.0096, 0.9623], ["O", 0.8963, 0.9588, 0.7497]]}, "structure_after_r2scan": {"lattice_angstrom": [[9.567, 5.524, 0.0], [-9.567, 5.524, 0.0], [0.0, 0.0, 45.764]], "sites_fractional": [["Ga", 0.9975, 0.5, 0.6058], ["Ga", 0.1678, 0.8378, 0.6134], ["Ga", 0.9943, 0.999, 0.6131], ["Ga", 0.1667, 0.334, 0.6125], ["Ga", 0.3314, 0.6653, 0.614], ["Ga", 0.3286, 0.1625, 0.6134], ["Ga", 0.4983, 0.5004, 0.6133], ["Ga", 0.6637, 0.8311, 0.6142], ["Ga", 0.4977, 0.0025, 0.6125], ["Ga", 0.6661, 0.3328, 0.6125], ["Ga", 0.8246, 0.6645, 0.6125], ["Ga", 0.8262, 0.1618, 0.6149], ["N", 0.1652, 0.6685, 0.5991], ["N", 0.3305, 0.9993, 0.5978], ["N", 0.1626, 0.1649, 0.5988], ["N", 0.3317, 0.5006, 0.5986], ["N", 0.4974, 0.8333, 0.6002], ["N", 0.4974, 0.3315, 0.6], ["N", 0.6629, 0.6665, 0.598], ["N", 0.8288, 0.999, 0.5991], ["N", 0.6665, 0.1675, 0.5984], ["N", 0.8317, 0.5024, 0.598], ["N", 0.9962, 0.8309, 0.6], ["N", 0.9953, 0.3305, 0.5999], ["Ga", 0.1687, 0.6691, 0.5559], ["Ga", 0.3334, 0.0004, 0.5561], ["Ga", 0.1663, 0.1659, 0.5566], ["Ga", 0.3337, 0.5004, 0.5565], ["Ga", 0.5003, 0.8336, 0.5572], ["Ga", 0.4991, 0.3329, 0.557], ["Ga", 0.6658, 0.667, 0.5562], ["Ga", 0.8324, 0.9995, 0.5568], ["Ga", 0.6669, 0.1665, 0.5564], ["Ga", 0.8315, 0.5006, 0.5553], ["Ga", 0.9997, 0.8332, 0.5569], ["Ga", 0.9991, 0.3305, 0.5561], ["N", 0.0, 0.5, 0.5424], ["N", 0.1667, 0.8333, 0.5424], ["N", 0.0, 0.0, 0.5424], ["N", 0.1667, 0.3333, 0.5424], ["N", 0.3333, 0.6667, 0.5424], ["N", 0.3333, 0.1667, 0.5424], ["N", 0.5, 0.5, 0.5424], ["N", 0.6667, 0.8333, 0.5424], ["N", 0.5, 0.0, 0.5424], ["N", 0.6667, 0.3333, 0.5424], ["N", 0.8333, 0.6667, 0.5424], ["N", 0.8333, 0.1667, 0.5424], ["Ga", 0.0, 0.5, 0.4996], ["Ga", 0.1667, 0.8333, 0.4996], ["Ga", 0.0, 0.0, 0.4996], ["Ga", 0.1667, 0.3333, 0.4996], ["Ga", 0.3333, 0.6667, 0.4996], ["Ga", 0.3333, 0.1667, 0.4996], ["Ga", 0.5, 0.5, 0.4996], ["Ga", 0.6667, 0.8333, 0.4996], ["Ga", 0.5, 0.0, 0.4996], ["Ga", 0.6667, 0.3333, 0.4996], ["Ga", 0.8333, 0.6667, 0.4996], ["Ga", 0.8333, 0.1667, 0.4996], ["N", 0.1667, 0.6667, 0.4856], ["N", 0.3333, 1.0, 0.4856], ["N", 0.1667, 0.1667, 0.4856], ["N", 0.3333, 0.5, 0.4856], ["N", 0.5, 0.8333, 0.4856], ["N", 0.5, 0.3333, 0.4856], ["N", 0.6667, 0.6667, 0.4856], ["N", 0.8333, 1.0, 0.4856], ["N", 0.6667, 0.1667, 0.4856], ["N", 0.8333, 0.5, 0.4856], ["N", 0.0, 0.8333, 0.4856], ["N", 1.0, 0.3333, 0.4856], ["Ga", 0.1667, 0.6667, 0.4428], ["Ga", 0.3333, 1.0, 0.4428], ["Ga", 0.1667, 0.1667, 0.4428], ["Ga", 0.3333, 0.5, 0.4428], ["Ga", 0.5, 0.8333, 0.4428], ["Ga", 0.5, 0.3333, 0.4428], ["Ga", 0.6667, 0.6667, 0.4428], ["Ga", 0.8333, 1.0, 0.4428], ["Ga", 0.6667, 0.1667, 0.4428], ["Ga", 0.8333, 0.5, 0.4428], ["Ga", 0.0, 0.8333, 0.4428], ["Ga", 1.0, 0.3333, 0.4428], ["N", 0.0, 0.5, 0.4289], ["N", 0.1667, 0.8333, 0.4289], ["N", 0.0, 0.0, 0.4289], ["N", 0.1667, 0.3333, 0.4289], ["N", 0.3333, 0.6667, 0.4289], ["N", 0.3333, 0.1667, 0.4289], ["N", 0.5, 0.5, 0.4289], ["N", 0.6667, 0.8333, 0.4289], ["N", 0.5, 0.0, 0.4289], ["N", 0.6667, 0.3333, 0.4289], ["N", 0.8333, 0.6667, 0.4289], ["N", 0.8333, 0.1667, 0.4289], ["Ga", 0.0, 0.5, 0.3861], ["Ga", 0.1667, 0.8333, 0.3861], ["Ga", 0.0, 0.0, 0.3861], ["Ga", 0.1667, 0.3333, 0.3861], ["Ga", 0.3333, 0.6667, 0.3861], ["Ga", 0.3333, 0.1667, 0.3861], ["Ga", 0.5, 0.5, 0.3861], ["Ga", 0.6667, 0.8333, 0.3861], ["Ga", 0.5, 0.0, 0.3861], ["Ga", 0.6667, 0.3333, 0.3861], ["Ga", 0.8333, 0.6667, 0.3861], ["Ga", 0.8333, 0.1667, 0.3861], ["N", 0.1667, 0.6667, 0.3721], ["N", 0.3333, 1.0, 0.3721], ["N", 0.1667, 0.1667, 0.3721], ["N", 0.3333, 0.5, 0.3721], ["N", 0.5, 0.8333, 0.3721], ["N", 0.5, 0.3333, 0.3721], ["N", 0.6667, 0.6667, 0.3721], ["N", 0.8333, 1.0, 0.3721], ["N", 0.6667, 0.1667, 0.3721], ["N", 0.8333, 0.5, 0.3721], ["N", 0.0, 0.8333, 0.3721], ["N", 1.0, 0.3333, 0.3721], ["H", 0.3333, 1.0, 0.3498], ["H", 0.1667, 0.1667, 0.3498], ["H", 0.3333, 0.5, 0.3498], ["H", 0.5, 0.8333, 0.3498], ["H", 0.6667, 0.6667, 0.3498], ["H", 0.6667, 0.1667, 0.3498], ["H", 0.8333, 0.5, 0.3498], ["H", 0.0, 0.8333, 0.3498], ["H", 1.0, 0.3333, 0.3498], ["Ga", 0.001, 0.5011, 0.0009], ["Ga", 0.1739, 0.8358, 0.0033], ["Ga", 0.0033, 0.0004, 0.0018], ["Ga", 0.1682, 0.3313, 0.0006], ["Ga", 0.3305, 0.6618, 0.9983], ["Ga", 0.3364, 0.1681, 0.0001], ["Ga", 0.5089, 0.501, 0.9988], ["Ga", 0.6708, 0.8358, 0.9983], ["Ga", 0.5025, 0.0007, 0.9993], ["Ga", 0.6669, 0.3313, 0.0018], ["Ga", 0.8421, 0.6711, 0.9992], ["Ga", 0.8332, 0.1681, 0.0016], ["N", 0.1692, 0.6632, 0.0151], ["N", 0.34, 0.0037, 0.0147], ["N", 0.1695, 0.1679, 0.0147], ["N", 0.338, 0.4988, 0.0123], ["N", 0.4995, 0.8292, 0.0124], ["N", 0.5027, 0.3352, 0.0147], ["N", 0.6744, 0.6713, 0.0129], ["N", 0.8334, 0.0008, 0.0144], ["N", 0.6671, 0.1648, 0.0148], ["N", 0.8348, 0.5022, 0.0142], ["N", 0.0051, 0.8354, 0.015], ["N", 0.0021, 0.3349, 0.0143], ["Ga", 0.1674, 0.6656, 0.0572], ["Ga", 0.3351, 0.0014, 0.0569], ["Ga", 0.1674, 0.167, 0.0569], ["Ga", 0.3344, 0.5002, 0.0559], ["Ga", 0.4998, 0.8325, 0.0557], ["Ga", 0.5, 0.3339, 0.0568], ["Ga", 0.668, 0.6677, 0.0559], ["Ga", 0.8326, 0.9995, 0.0568], ["Ga", 0.6662, 0.1659, 0.0571], ["Ga", 0.8336, 0.5009, 0.0567], ["Ga", 0.0001, 0.8333, 0.0572], ["Ga", 0.0004, 0.3338, 0.0569], ["N", 0.0, 0.5, 0.0707], ["N", 0.1667, 0.8333, 0.0707], ["N", 0.0, 0.0, 0.0707], ["N", 0.1667, 0.3333, 0.0707], ["N", 0.3333, 0.6667, 0.0707], ["N", 0.3333, 0.1667, 0.0707], ["N", 0.5, 0.5, 0.0707], ["N", 0.6667, 0.8333, 0.0707], ["N", 0.5, 0.0, 0.0707], ["N", 0.6667, 0.3333, 0.0707], ["N", 0.8333, 0.6667, 0.0707], ["N", 0.8333, 0.1667, 0.0707], ["Ga", 0.0, 0.5, 0.1135], ["Ga", 0.1667, 0.8333, 0.1135], ["Ga", 0.0, 0.0, 0.1135], ["Ga", 0.1667, 0.3333, 0.1135], ["Ga", 0.3333, 0.6667, 0.1135], ["Ga", 0.3333, 0.1667, 0.1135], ["Ga", 0.5, 0.5, 0.1135], ["Ga", 0.6667, 0.8333, 0.1135], ["Ga", 0.5, 0.0, 0.1135], ["Ga", 0.6667, 0.3333, 0.1135], ["Ga", 0.8333, 0.6667, 0.1135], ["Ga", 0.8333, 0.1667, 0.1135], ["N", 0.1667, 0.6667, 0.1275], ["N", 0.3333, 1.0, 0.1275], ["N", 0.1667, 0.1667, 0.1275], ["N", 0.3333, 0.5, 0.1275], ["N", 0.5, 0.8333, 0.1275], ["N", 0.5, 0.3333, 0.1275], ["N", 0.6667, 0.6667, 0.1275], ["N", 0.8333, 1.0, 0.1275], ["N", 0.6667, 0.1667, 0.1275], ["N", 0.8333, 0.5, 0.1275], ["N", 0.0, 0.8333, 0.1275], ["N", 1.0, 0.3333, 0.1275], ["Ga", 0.1667, 0.6667, 0.1703], ["Ga", 0.3333, 1.0, 0.1703], ["Ga", 0.1667, 0.1667, 0.1703], ["Ga", 0.3333, 0.5, 0.1703], ["Ga", 0.5, 0.8333, 0.1703], ["Ga", 0.5, 0.3333, 0.1703], ["Ga", 0.6667, 0.6667, 0.1703], ["Ga", 0.8333, 1.0, 0.1703], ["Ga", 0.6667, 0.1667, 0.1703], ["Ga", 0.8333, 0.5, 0.1703], ["Ga", 0.0, 0.8333, 0.1703], ["Ga", 1.0, 0.3333, 0.1703], ["N", 0.0, 0.5, 0.1842], ["N", 0.1667, 0.8333, 0.1842], ["N", 0.0, 0.0, 0.1842], ["N", 0.1667, 0.3333, 0.1842], ["N", 0.3333, 0.6667, 0.1842], ["N", 0.3333, 0.1667, 0.1842], ["N", 0.5, 0.5, 0.1842], ["N", 0.6667, 0.8333, 0.1842], ["N", 0.5, 0.0, 0.1842], ["N", 0.6667, 0.3333, 0.1842], ["N", 0.8333, 0.6667, 0.1842], ["N", 0.8333, 0.1667, 0.1842], ["Ga", 0.0, 0.5, 0.227], ["Ga", 0.1667, 0.8333, 0.227], ["Ga", 0.0, 0.0, 0.227], ["Ga", 0.1667, 0.3333, 0.227], ["Ga", 0.3333, 0.6667, 0.227], ["Ga", 0.3333, 0.1667, 0.227], ["Ga", 0.5, 0.5, 0.227], ["Ga", 0.6667, 0.8333, 0.227], ["Ga", 0.5, 0.0, 0.227], ["Ga", 0.6667, 0.3333, 0.227], ["Ga", 0.8333, 0.6667, 0.227], ["Ga", 0.8333, 0.1667, 0.227], ["N", 0.1667, 0.6667, 0.241], ["N", 0.3333, 1.0, 0.241], ["N", 0.1667, 0.1667, 0.241], ["N", 0.3333, 0.5, 0.241], ["N", 0.5, 0.8333, 0.241], ["N", 0.5, 0.3333, 0.241], ["N", 0.6667, 0.6667, 0.241], ["N", 0.8333, 1.0, 0.241], ["N", 0.6667, 0.1667, 0.241], ["N", 0.8333, 0.5, 0.241], ["N", 0.0, 0.8333, 0.241], ["N", 1.0, 0.3333, 0.241], ["H", 0.3333, 1.0, 0.2633], ["H", 0.1667, 0.1667, 0.2633], ["H", 0.3333, 0.5, 0.2633], ["H", 0.5, 0.8333, 0.2633], ["H", 0.6667, 0.6667, 0.2633], ["H", 0.6667, 0.1667, 0.2633], ["H", 0.8333, 0.5, 0.2633], ["H", 0.0, 0.8333, 0.2633], ["H", 1.0, 0.3333, 0.2633], ["Sc", 0.9369, 0.5242, 0.843], ["O", 0.3627, 0.5089, 0.7525], ["O", 0.1491, 0.1358, 0.7569], ["Al", 0.0312, 0.0636, 0.8929], ["O", 0.1778, 0.5183, 0.7039], ["O", 0.6461, 0.7167, 0.7558], ["O", 0.3139, 0.9962, 0.9133], ["O", 0.4931, 0.0395, 0.6508], ["O", 0.0046, 0.8933, 0.9013], ["Sc", 0.6572, 0.1767, 0.678], ["O", 0.4712, 0.3213, 0.9121], ["O", 0.814, 0.1964, 0.7494], ["Sc", 0.9412, 0.1407, 0.7669], ["Sc", 0.4407, 0.4651, 0.8227], ["Sc", 0.9793, 0.3426, 0.719], ["Al", 0.821, 0.0181, 0.8316], ["O", 0.7278, 0.1867, 0.9062], ["O", 0.797, 0.6457, 0.6532], ["O", 0.8716, 0.4929, 0.8026], ["Al", 0.2178, 0.9168, 0.8201], ["Al", 0.8041, 0.7673, 0.7378], ["Sc", 0.4898, 0.3387, 0.7144], ["Sc", 0.1578, 0.1694, 0.6747], ["O", 0.7522, 0.466, 0.9173], ["O", 0.3897, 0.9153, 0.823], ["O", 0.6829, 0.8411, 0.957], ["Sc", 0.1954, 0.6944, 0.6821], ["O", 0.063, 0.4134, 0.9116], ["O", 0.182, 0.8534, 0.6538], ["O", 0.5488, 0.517, 0.9591], ["O", 0.4767, 0.4409, 0.864], ["O", 0.9579, 0.1409, 0.8089], ["O", 0.9862, 0.6311, 0.6816], ["Al", 0.7599, 0.2322, 0.8686], ["O", 0.6869, 0.6892, 0.9092], ["O", 0.175, 0.3321, 0.652], ["O", 0.6686, 0.9589, 0.8001], ["Sc", 0.5228, 0.6672, 0.9295], ["O", 0.4117, 0.7593, 0.7385], ["Al", 0.6534, 0.6641, 0.6737], ["O", 0.1009, 0.3376, 0.7533], ["O", 0.9758, 0.0439, 0.8568], ["O", 0.9819, 0.9883, 0.6534], ["O", 0.1866, 0.8142, 0.9645], ["O", 0.3094, 0.3211, 0.6997], ["O", 0.266, 0.3403, 0.8005], ["O", 0.4911, 0.0523, 0.7507], ["Al", 0.6917, 0.3928, 0.7958], ["O", 0.6073, 0.4838, 0.8057], ["Sc", 0.6718, 0.4865, 0.879], ["Al", 0.3491, 0.0214, 0.6729], ["O", 0.5179, 0.6239, 0.7006], ["Al", 0.158, 0.8787, 0.8949], ["O", 0.4822, 0.1724, 0.6958], ["Sc", 0.6665, 0.009, 0.9314], ["O", 0.1348, 0.3183, 0.9595], ["O", 0.1906, 0.8822, 0.7776], ["O", 0.5061, 0.5232, 0.6526], ["Sc", 0.6426, 0.7677, 0.7983], ["O", 0.9023, 0.0622, 0.9156], ["O", 0.9864, 0.1374, 0.7058], ["O", 0.7126, 0.3549, 0.8567], ["Sc", 0.3084, 0.0824, 0.7694], ["Sc", 0.2094, 0.5617, 0.7507], ["O", 0.2956, 0.1305, 0.6527], ["O", 0.821, 0.3661, 0.7014], ["Al", 0.2028, 0.472, 0.9365], ["O", 0.7943, 0.8422, 0.8274], ["O", 0.6741, 0.8189, 0.654], ["Sc", 0.8463, 0.829, 0.9336], ["Al", 0.5991, 0.4077, 0.9404], ["Sc", 0.028, 0.6742, 0.7789], ["Al", 0.6579, 0.1882, 0.7603], ["Sc", 0.7911, 0.9856, 0.6816], ["O", 0.8945, 0.705, 0.9588], ["O", 0.3121, 0.6351, 0.9567], ["O", 0.9351, 0.339, 0.8589], ["O", 0.9948, 0.514, 0.96], ["O", 0.6238, 0.1979, 0.7993], ["O", 0.3412, 0.4912, 0.9135], ["Sc", 0.9907, 0.8234, 0.6748], ["Al", 0.3332, 0.1561, 0.9251], ["O", 0.1884, 0.6319, 0.7891], ["O", 0.6694, 0.3241, 0.962], ["O", 0.1262, 0.725, 0.9128], ["O", 0.1193, 0.9815, 0.702], ["O", 0.2018, 0.3393, 0.8625], ["Sc", 0.8349, 0.354, 0.9335], ["Al", 0.471, 0.9281, 0.7234], ["O", 0.4602, 0.6569, 0.8183], ["O", 0.8017, 0.1366, 0.6547], ["O", 0.2069, 0.1806, 0.9041], ["O", 0.3472, 0.1844, 0.9615], ["Al", 0.1033, 0.422, 0.8733], ["O", 0.6989, 0.5054, 0.7041], ["Sc", 0.1437, 0.1891, 0.8275], ["O", 0.9993, 0.5208, 0.7432], ["Al", 0.4926, 0.6584, 0.7361], ["O", 0.1582, 0.5814, 0.8539], ["O", 0.2986, 0.6434, 0.6532], ["O", 0.511, 0.9887, 0.9592], ["Al", 0.267, 0.3267, 0.7608], ["O", 0.6934, 0.3647, 0.7559], ["O", 0.4074, 0.2849, 0.7537], ["Al", 0.0447, 0.0385, 0.7278], ["Sc", 0.3015, 0.6938, 0.824], ["Sc", 0.3283, 0.4935, 0.6779], ["O", 0.8574, 0.6323, 0.8639], ["O", 0.8768, 0.6654, 0.7483], ["Al", 0.3387, 0.3617, 0.8899], ["O", 0.5042, 0.8363, 0.9145], ["O", 0.251, 0.0906, 0.8125], ["O", 0.8066, 0.7978, 0.699], ["O", 0.6347, 0.003, 0.7029], ["Al", 0.8063, 0.4984, 0.6752], ["Al", 0.9836, 0.1563, 0.948], ["Al", 0.8255, 0.4938, 0.7323], ["O", 0.8398, 0.1764, 0.9603], ["Al", 0.5764, 0.0343, 0.8176], ["O", 0.044, 0.7509, 0.8208], ["Al", 0.0371, 0.6822, 0.9465], ["Sc", 0.9464, 0.8208, 0.8494], ["O", 0.1689, 0.9207, 0.8584], ["Sc", 0.3444, 0.8452, 0.935], ["O", 0.7173, 0.3559, 0.6508], ["O", 0.702, 0.0756, 0.8478], ["O", 0.3294, 0.8871, 0.6991], ["O", 0.9905, 0.0123, 0.9623], ["O", 0.8978, 0.9414, 0.75]]}, "definitions": "The barrier for holes is the channel's valence edge less the insulator's, and that for electrons is the insulator's conduction edge less the channel's. By our own rule, the glass's valence edge passes over one filled level for every 20 anions, which in oxides usually puts it 0.2 to 0.7 eV under the highest, and with nitrogen can put it further. Its conduction edge passes over up to as many empty levels that are spread over fewer than ten atoms.", "run_times": ["r²SCAN and HSE06 on the channel's crystal (4 atoms): 11 s on 16 vCPUs (Intel Xeon).", "melt, quench and vibrations of the glass with PET-MAD, 6 runs (115 atoms): 2,733 to 3,621 s each on 4 vCPUs (AMD EPYC).", "r²SCAN relaxation of the glass in the DFT code, 6 runs (115 atoms): 91 to 997 s each on 16 vCPUs (AMD EPYC, Intel Xeon).", "levels of the glass in the DFT code, once with HSE06 and twice with dielectric-dependent PBE0, 6 runs (115 atoms): 231 to 349 s each on 16 vCPUs (AMD EPYC, Intel Xeon).", "melt and quench of the insulator on the channel with PET-MAD, 10 runs (297 atoms): 709 to 1,213 s each on 16 vCPUs (AMD EPYC, Intel Xeon).", "r²SCAN relaxation of the stack in the DFT code, 10 runs (387 atoms): 383 to 1,516 s each on 16 vCPUs (AMD EPYC, Intel Xeon)."]}